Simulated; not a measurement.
{"formula": "CaLa3Au4", "space_group": "I4/mmm", "property": "relaxed structure and formation energy", "method": {"name": "r²SCAN", "program": "our DFT code", "known_error": "On alloys and other crystals with few anions or none in our tests, it missed measured formation enthalpies by 0.05 eV per atom and volumes by 1.5% on average. Its competing phases and elements may have used any of our builds. Put on one zero, their energies agreed within 0.13 meV per atom in nine of ten, but about one magnetic run in fifty ended in another state."}, "notes": ["A learned potential took the relaxation's first steps, and DFT finished it. No distortion of lower symmetry was looked for, except any that an order of spins or orbitals brings, so the crystal may be unstable against one.", "The values with spin–orbit coupling rest on a further run, with no atom moved. All the others leave it out. In our tests on six compounds, our DFT code and VASP differed by 0.01 eV per atom on average in the coupling's effect on the formation energy.", "The hull is built from a list of measured and predicted phases of these elements, in the same method. Most of those were relaxed by a learned potential and then loosely by DFT, which in a few left the potential's cell as it was.", "In our tests the cohesive energies of 22 transition metals missed by 0.4 eV per atom on average, and a compound carries its elements' errors in proportion.", "The states at the Fermi level are averaged over about 0.1 eV.", "A label such as La1 counts that element's sites, in the structure's order.", "The formation energy is relative to fcc Ca, double hcp La and fcc Au.", "Our list of phases has no other structure of this formula, so none was compared."], "values": {"formation_energy_eV_per_atom": -0.847, "energy_above_hull_meV_per_atom": 45, "cohesive_energy_eV_per_atom": 4.29, "band_gap_eV": 0.0, "states_at_fermi_level_per_eV_per_atom": 0.71, "unenhanced_sommerfeld_coefficient_mJ_per_K2_per_mol_of_atoms": 1.67, "density_g_per_cm3": 9.9, "volume_Å3_per_atom": 26.09, "magnetic_order": "none", "formation_energy_with_spin_orbit_eV_per_atom": -0.862, "band_gap_with_spin_orbit_eV": 0.0, "states_at_fermi_level_with_spin_orbit_per_eV_per_atom": 0.67, "dimensions_of_bonding": 3, "is_polar": false, "nearest_neighbours_Å": {"La–Au": 3.19, "Ca–Au": 3.23}, "neighbours": {"Ca": "8 Au at 3.23 Å and 6 La (2 at 3.66 and 4 at 3.73 Å)", "La1": "8 Au at 3.23 Å, 4 Ca at 3.73 Å and 2 La at 3.84 Å", "La2": "8 Au (4 at 3.19 and 4 at 3.30 Å), 1 Ca at 3.66 Å and 5 La (4 at 3.73 and 1 at 3.84 Å)", "Au": "6 La (2 at 3.19, 2 at 3.23 and 2 at 3.30 Å) and 2 Ca at 3.23 Å"}, "shortest_distances_of_other_pairs_Å": {"Au–Au": 3.72}, "lowest_mixture_of_other_formulas": [{"formula": "LaAu", "space_group": "Cmcm", "share_of_atoms": 0.5, "formation_energy_eV_per_atom": -0.9, "structure_is_from": "the Materials Project"}, {"formula": "CaLaAu2", "space_group": "P2_1/m", "share_of_atoms": 0.5, "formation_energy_eV_per_atom": -0.883, "structure_is_by_analogy": true}], "energy_above_that_mixture_meV_per_atom": 45}, "structure": {"cell": {"a": 5.274, "c": 15.01}, "sites": [["Ca", "2a", 0, 0, 0], ["La", "2b", 0, 0, 0.5], ["La", "4e", 0, 0, 0.2439], ["Au", "8g", 0, 0.5, 0.124]], "relaxed_in": "r²SCAN", "before_relaxation": {"source": "a calculated one from the Alexandria database", "space_group": "I4/mmm", "cell": {"a": 5.296, "c": 15.089}, "sites": [["Ca", "2a", 0, 0, 0], ["La", "2b", 0, 0, 0.5], ["La", "4e", 0, 0, 0.2444], ["Au", "8g", 0, 0.5, 0.1247]]}}, "notes_on_the_results": {"notes": ["The relaxed crystal is itself among the listed phases, one from Alexandria.", "No lower state came from starting with parallel or opposed spins."]}, "run_times": {"relaxation_and_ground_state": ["The learned potential PET-MAD, first guess at the structure, which DFT may not use (8 atoms): 10 s on 4 vCPUs (Intel Xeon).", "Our DFT code, r²SCAN single point, 12 runs: from 6 s (8 atoms, 147 k-points, light settings) to 28 s (16 atoms, 100 k-points, spin-polarised, light settings) on 4 vCPUs (AMD EPYC), summing to 2.9 min.", "Our DFT code, r²SCAN single point (16 atoms, 128 k-points, spin-polarised, light settings): 19 s on 16 vCPUs (AMD EPYC).", "Our DFT code, r²SCAN relaxation (8 atoms, 200 k-points, 4 steps): 16 s on 4 vCPUs (AMD EPYC).", "Our DFT code, r²SCAN relaxation (8 atoms, 512 k-points, 4 steps): 11 s on 16 vCPUs (AMD EPYC).", "Our DFT code, r²SCAN single point with band energies (8 atoms, 243 k-points, bands at 111 k-points): 21 s on 4 vCPUs (AMD EPYC).", "Our DFT code, r²SCAN single point with density of states (8 atoms, 147 k-points, 1,176-point k-mesh for the density of states): 20 s on 4 vCPUs (AMD EPYC).", "Our DFT code, r²SCAN+SOC single point with density of states (8 atoms, 147 k-points, 1,176-point k-mesh for the density of states): 31 s on 16 vCPUs (AMD EPYC).", "Together these used 32 vCPU-minutes."]}}